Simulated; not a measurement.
{"formula": "TlCuS2", "space_group": "I-42d", "property": "shifts of the vibrations at Γ with pressure", "method": {"name": "harmonic modes at Γ, from force constants by perturbation theory in r²SCAN, in cells with 2% less and more volume, with the shape and atoms relaxed", "program": "The DFT code, with our own scripts for the modes and their slopes", "known_error": "In our only test on a metal, Sb, the slope was nearly twice the measured one, while in 14 insulators without moments, half of 62 measured slopes, all under 10 cm⁻¹ per GPa, were met within 0.4."}, "notes": ["A Grüneisen parameter is −d ln ν/d ln V, and a slope is that times the frequency over the bulk modulus, both at zero pressure and 0 K.", "In our tests, two codes' Grüneisen parameters differed by up to 0.15 for lines above 170 cm⁻¹, and mostly by up to 0.4 for those from 90 to 150, and none under 90 was compared. For a line near 90 cm⁻¹ that pressure softens fast, they were −5.9 and −4.4.", "In our tests on 20 non-magnetic metals in r²SCAN, 1.5 times the k-points along each axis changed the highest line's Grüneisen parameter by 3% or less in 18, and by 10 and 14% in the other two.", "The k-points can move a metal's low modes far: in our tests a denser mesh raised one by half in one metal, and made a large imaginary one real in another.", "The vibrations are calculated without spin–orbit coupling, which can shift them with such heavy atoms.", "The remaining notes are on the crystal's structure and ground state.", "r²SCAN puts Cu's and Ag's filled d levels too high, so such a compound's gap is typically 0.6 to 1.1 eV too narrow, and can close."], "caution": "Some of these results are doubtful; see the notes after them.", "values": {"highest_mode_slope_cm-1_per_GPa": 8.0, "highest_mode_gruneisen_parameter": 1.77, "least_gruneisen_parameter_of_modes_from_50_cm-1": -1.0, "modes": [{"frequency_cm-1": 55, "symmetry": "E", "allowed_in": "Raman and infrared", "gruneisen_parameter": -1.0, "slope_cm-1_per_GPa": -0.8, "kinetic_energy_and_motion": "Tl 85%"}, {"frequency_cm-1": 67, "symmetry": "B2", "allowed_in": "Raman and infrared", "gruneisen_parameter": -0.2, "slope_cm-1_per_GPa": -0.3, "kinetic_energy_and_motion": "Cu 53%, Tl 31%, S 15%"}, {"frequency_cm-1": 70, "symmetry": "B1", "allowed_in": "Raman", "gruneisen_parameter": -0.1, "slope_cm-1_per_GPa": -0.1, "kinetic_energy_and_motion": "Tl 81%"}, {"frequency_cm-1": 79, "symmetry": "E", "allowed_in": "Raman and infrared", "gruneisen_parameter": -0.1, "slope_cm-1_per_GPa": -0.1, "kinetic_energy_and_motion": "Cu 72%, Tl 16%"}, {"frequency_cm-1": 130, "symmetry": "E", "allowed_in": "Raman and infrared", "gruneisen_parameter": 1.8, "slope_cm-1_per_GPa": 3.7, "kinetic_energy_and_motion": "Cu 81%, Tl 19%"}, {"frequency_cm-1": 140, "symmetry": "B1", "allowed_in": "Raman", "gruneisen_parameter": 2.0, "slope_cm-1_per_GPa": 4.4, "kinetic_energy_and_motion": "Cu 86%"}, {"frequency_cm-1": 203, "symmetry": "B2", "allowed_in": "Raman and infrared", "gruneisen_parameter": 2.62, "slope_cm-1_per_GPa": 8.2, "kinetic_energy_and_motion": "S 73%, Cu 23%; stretches Cu–S"}, {"frequency_cm-1": 216, "symmetry": "E", "allowed_in": "Raman and infrared", "gruneisen_parameter": 2.27, "slope_cm-1_per_GPa": 7.6, "kinetic_energy_and_motion": "S 79%; stretches Cu–S"}, {"frequency_cm-1": 252, "symmetry": "A1", "allowed_in": "Raman", "gruneisen_parameter": 1.81, "slope_cm-1_per_GPa": 7.1, "kinetic_energy_and_motion": "S 100%"}, {"frequency_cm-1": 254, "symmetry": "A2", "allowed_in": "neither Raman nor infrared", "gruneisen_parameter": 1.7, "slope_cm-1_per_GPa": 6.7, "kinetic_energy_and_motion": "S 100%"}, {"frequency_cm-1": 260, "symmetry": "E", "allowed_in": "Raman and infrared", "gruneisen_parameter": 1.6, "slope_cm-1_per_GPa": 6.5, "kinetic_energy_and_motion": "S 92%"}, {"frequency_cm-1": 273, "symmetry": "E", "allowed_in": "Raman and infrared", "gruneisen_parameter": 2.08, "slope_cm-1_per_GPa": 8.8, "kinetic_energy_and_motion": "S 90%; stretches Cu–S"}, {"frequency_cm-1": 284, "symmetry": "B2", "allowed_in": "Raman and infrared", "gruneisen_parameter": 1.8, "slope_cm-1_per_GPa": 7.9, "kinetic_energy_and_motion": "S 92%; stretches Cu–S"}, {"frequency_cm-1": 285, "symmetry": "B1", "allowed_in": "Raman", "gruneisen_parameter": 1.7, "slope_cm-1_per_GPa": 7.5, "kinetic_energy_and_motion": "S 93%"}, {"frequency_cm-1": 290, "symmetry": "A2", "allowed_in": "neither Raman nor infrared", "gruneisen_parameter": 1.77, "slope_cm-1_per_GPa": 8.0, "kinetic_energy_and_motion": "S 100%; stretches Cu–S"}], "bulk_modulus_GPa": 64, "percent_change_of_axes_for_1_percent_of_volume": {"a": 0.33, "c": 0.34}}, "structure": {"cell": {"a": 5.626, "c": 11.261}, "sites": [["Tl", "4a", 0, 0, 0], ["Cu", "4b", 0, 0, 0.5], ["S", "8d", 0.2966, 0.25, 0.125]], "relaxed_in": "r²SCAN", "starting_structure": "a measured one from the Crystallography Open Database"}, "ground_state": {"method": "r²SCAN", "program": "dft", "energy_above_hull_meV_per_atom": 1, "magnetic_order": "none"}, "notes_on_the_results": {"notes": ["If it's really a metal, free electrons largely hide the infrared lines.", "A separate calculation of its harmonic spectrum, by frozen waves, found no imaginary mode at its own wavevectors."]}, "run_times": {"this_property": ["r²SCAN relaxation in a fixed cell, 5 runs (8 atoms, 600 k-points): from 7 s (1 step) to 13 s (2 steps) on 16 vCPUs, summing to 50 s.", "r²SCAN DFPT Γ-point phonons with their ground state, 3 runs (8 atoms, 600 k-points): 11 to 20 min each on 16 vCPUs (Intel Xeon), summing to 51 min.", "Together these used 14 vCPU-hours."]}}